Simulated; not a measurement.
{"formula": "CaCu3Mn4O12", "space_group": "Im-3", "property": "Bader charges", "method": {"name": "r²SCAN+U (U = 3 eV on Cu and 1.7 eV on Mn), with Bader's analysis of the density", "program": "our DFT code", "known_error": "In our tests on over 100 crystals, our DFT code's and VASP's mean charges of an element differed by 0.01 e in the median, and by about 0.3 e at most, in perchlorates, where our DFT code's match a calculation with all the electrons."}, "notes": ["A Bader charge is not an oxidation state: in a salt it's usually smaller, and in an alloy it also counts how the atoms share the space.", "Our own script averages the atoms' charges, and gives any maximum of the density on a bond between two like atoms of a non-metal or metalloid to those atoms.", "The remaining notes are on the crystal's structure and ground state.", "In our tests on ten oxides and oxychlorides of divalent Cu, the gap in r²SCAN with a U missed measured ones by 0.4 eV on average, and was from 1.0 too narrow to 0.4 too wide.", "r²SCAN+U can choose the wrong magnetic order, or give one to a crystal that really has none.", "Where Cu is beyond divalent, the gap and the moments can be false: r²SCAN with a U gave both to LaCuO₃, whose films are paramagnetic metals (Wang et al., arXiv:2504.07369, 2025)."], "structure": {"cell": {"a": 7.205}, "sites": [["Ca", "2a", 0, 0, 0], ["Cu", "6b", 0, 0.5, 0.5], ["Mn", "8c", 0.25, 0.25, 0.25], ["O", "24g", 0, 0.1826, 0.3012]], "relaxed_in": "r²SCAN+U (U = 3 eV on Cu and 1.7 eV on Mn)", "starting_structure": "a calculated one from the Materials Project"}, "values": {"mean_charges_e": {"Ca": 1.6, "Cu": 1.24, "Mn": 2.03, "O": -1.12}, "mean_basin_volumes_Å3": {"Ca": 10.3, "Cu": 9.0, "Mn": 6.6, "O": 10.3}}, "ground_state": {"method": "r²SCAN+U", "program": "our DFT code", "energy_above_hull_meV_per_atom": 0, "magnetic_order": "ferrimagnetic"}, "notes_on_the_results": {"notes": ["The remaining notes are on the crystal's structure and ground state.", "The crystal's relaxation began in space group C2/m with 20 atoms in the primitive cell, and ended within 0.03 Å of the higher symmetry of space group Im-3."]}, "run_times": {"this_property": ["Our DFT code, r²SCAN+U single point with Bader charges (20 atoms, 6×6×6 k-mesh, spin-polarised): 60 s on 4 vCPUs (AMD EPYC)."]}}